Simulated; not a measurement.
{"formula": "Na3Sc2SbS6", "space_group": "C2/m", "property": "band gap", "method": {"name": "HSE06, without phonons or spin–orbit coupling, but for the values that name the coupling", "program": "dft", "known_error": "In our tests on 150 semiconductors to which it gave 1 to 4 eV, HSE06 missed the measured gap by 0.3 eV on average, and was up to about 1 eV too narrow in ionic ones."}, "notes": ["HSE06's band edges were sought on its k-mesh, at points where the ground state's bands lie at or near their edges, and where its own levels pointed to a narrower gap. So a place that symmetry doesn't fix is usually taken from those bands, and is only rough.", "The change that spin–orbit coupling makes to the gap is from HSE06 made self-consistent with it.", "Coordinates of k are in the reciprocal axes of the conventional cell."], "structure": {"cell": {"a": 6.656, "b": 11.535, "c": 6.934, "beta": 108.74}, "sites": [["Na", "2a", 0, 0, 0], ["Na", "4g", 0, 0.3371, 0], ["Sc", "4h", 0, 0.1672, 0.5], ["Sb", "2d", 0, 0.5, 0.5], ["S", "4i", 0.2272, 0, 0.7201], ["S", "8j", 0.2467, 0.3269, 0.7202]], "relaxed_in": "r²SCAN", "starting_structure": "a calculated one from the Alexandria database"}, "values": {"band_gap_eV": 2.57, "gap_type": "indirect", "valence_top_at": "near k = (0.22, 0.12, 0.24)", "conduction_bottom_at": "zone-boundary point k = (0, 1, 0)", "least_direct_gap_eV": 2.92, "least_direct_gap_at": "near k = (0, 0.6, 0)", "band_gap_with_spin_orbit_eV": 2.56, "least_direct_gap_with_spin_orbit_eV": 2.91}, "ground_state": {"method": "r²SCAN", "program": "dft", "energy_above_hull_meV_per_atom": 21, "band_gap_eV": 2.0, "band_gap_with_spin_orbit_eV": 2.0, "magnetic_order": "none"}, "run_times": {"this_property": ["HSE06 single point with band energies, 2 runs (12 atoms): 15 s (3×3×3 k-mesh, bands at 3 k-points) and 26 s (36 k-points, bands at 6 k-points) on 16 vCPUs (Intel Xeon).", "HSE06+SOC single point with band energies (12 atoms, 3×3×3 k-mesh, bands at 3 k-points): 55 s on 16 vCPUs (AMD EPYC).", "Together these used 26 vCPU-minutes."]}}